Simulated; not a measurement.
{"formula": "TaCo5", "space_group": "Cmmm", "property": "band gap", "method": {"name": "HSE06, without phonons or spin–orbit coupling", "program": "dft", "known_error": "In our tests HSE06 closed several narrow gaps, of up to 0.3 eV, and an optical one of 0.75 eV. A zero can also be false where the real crystal has a lower symmetry."}, "notes": ["The remaining notes are on the crystal's structure and ground state.", "r²SCAN puts the magnetic metals Cr, Fe and Co too low in energy beside many of their compounds, so one that has been made can seem unstable, most of all where that element is among its competing phases.", "r²SCAN can give a metal moments that are too large, or that the real one lacks, and can choose the wrong order."], "structure": {"cell": {"a": 3.558, "b": 10.997, "c": 3.574}, "sites": [["Ta", "2a", 0, 0, 0], ["Co", "2c", 0.5, 0, 0.5], ["Co", "4i", 0, 0.3246, 0], ["Co", "4j", 0, 0.1747, 0.5]], "relaxed_in": "r²SCAN", "starting_structure": "a calculated one from the Alexandria database"}, "values": {"band_gap_eV": 0.0}, "ground_state": {"method": "r²SCAN", "program": "dft", "energy_above_hull_meV_per_atom": 62, "band_gap_eV": 0.0, "band_gap_with_spin_orbit_eV": 0.0, "magnetic_order": "ferromagnetic"}, "notes_on_the_results": {"notes": ["Neither spin has a gap at the Fermi level in HSE06.", "HSE06's result is from a start with a U on the d or f orbitals (but none in the result), which ends 34 meV per atom below the usual start, with no atom moved."]}, "run_times": {"this_property": ["HSE06 single point with band energies, 2 runs (6 atoms, 288 k-points, bands at 9 k-points, spin-polarised): 34 to 60 s each on 16 vCPUs (AMD EPYC).", "HSE06 single point (6 atoms, 288 k-points, spin-polarised): 29 s on 16 vCPUs (AMD EPYC).", "Together these used 33 vCPU-minutes."]}}